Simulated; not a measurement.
{"formula": "PbSb2Te4", "space_group": "R-3m", "property": "phonon spectrum", "method": {"name": "harmonic phonons by finite displacements in r²SCAN+rVV10", "program": "The DFT code for the forces and phonopy 4.13 for the interpolation, with our own scripts for the force constants and sums", "known_error": "In our tests of r²SCAN on insulators without moments, the highest optical frequency at Γ, without any longitudinal shift, was typically 1.3% from the measured one (91 crystals) and the entropy at 298 K 1.2% (62), with nine in ten within about 6 and 4%, but one soft polar mode was 30% too low."}, "notes": ["The force constants are from frozen waves at 4 distinct wavevectors, on a superlattice that is at least 8 Å across.", "The LO–TO splitting is from Born charges and ε∞ found by perturbation theory with r²SCAN.", "The sums over the modes are given whether or not the crystal survives to each temperature, and leave out anharmonicity and thermal expansion.", "An instability between the calculated wavevectors could be missed, as could a weak one to a uniform strain.", "The Debye temperature is that of a Debye spectrum with the same mean frequency, and can lie far from the usual one, which rests on the sound waves.", "The dispersion's lines are in the reciprocal axes of the conventional cell, and run from Γ up to the wave that doubles the primitive cell. A point with * is interpolated, which is least sure for the lowest branches, and can make a real mode imaginary. At ζ = 0 the longitudinal modes have their shift for that direction. On a superlattice under 10 Å across, a low mode with * can be off by half or more, as one was in our test of HfVGe.", "Wavevectors q are in the reciprocal axes of the conventional cell.", "The vibrations are calculated without spin–orbit coupling, which can shift them with such heavy atoms.", "The remaining notes are on the crystal's structure and ground state.", "Without spin–orbit coupling, the gap in r²SCAN+rVV10 of a compound of Pb, Bi or Po can be far wider than the real one, as it is in PbTe and Bi₂Te₃.", "With spin–orbit coupling a gap in r²SCAN+rVV10 is usually too narrow, so it needn't be nearer the real one than the gap without."], "caution": "Some of these results are doubtful; see the notes after them.", "values": {"has_imaginary_modes": false, "highest_frequency_cm-1": 166, "optical_frequencies_at_gamma_cm-1": [33, 33, 50, 50, 51, 55, 55, 77, 94, 94, 102, 107, 107, 109, 109, 115, 158, 166], "frequencies_at_zone_boundary_cm-1": {"q = (0, 0, 3/2)": [14, 14, 20, 30, 30, 43, 53, 53, 71, 71, 80, 88, 88, 105, 105, 110, 110, 115, 125, 163, 166], "q = (1/2, 0, 1/2)": [29, 37, 52, 55, 56, 60, 64, 68, 73, 78, 83, 87, 89, 92, 99, 102, 104, 109, 111, 142, 146], "q = (0, 1/2, 1)": [30, 38, 52, 53, 53, 61, 64, 74, 75, 77, 78, 81, 90, 95, 101, 103, 105, 107, 110, 143, 145]}, "dispersion_cm-1": {"(ζ, 0, 0)": {"ζ = 0": [0, 0, 0, 33, 33, 50, 51, 52, 55, 77, 94, 94, 102, 103, 107, 109, 109, 115, 138, 158, 166], "ζ = 3/8*": [37, 39, 50, 53, 54, 57, 60, 76, 77, 79, 86, 87, 89, 95, 98, 100, 105, 112, 113, 143, 146], "ζ = 3/4*": [35, 41, 48, 49, 50, 54, 57, 68, 73, 81, 88, 92, 95, 96, 99, 101, 107, 126, 130, 143, 149], "ζ = 9/8*": [27, 28, 33, 37, 43, 48, 51, 56, 71, 74, 90, 93, 101, 101, 103, 107, 112, 119, 136, 156, 157], "ζ = 3/2": [30, 38, 52, 53, 53, 61, 64, 74, 75, 77, 78, 81, 90, 95, 101, 103, 105, 107, 110, 143, 145]}, "(ζ, ζ, 0)": {"ζ = 0": [0, 0, 0, 33, 33, 50, 51, 52, 55, 77, 94, 94, 102, 103, 107, 109, 109, 115, 138, 158, 166], "ζ = 1/6*": [40, 45, 48, 50, 53, 53, 59, 71, 72, 82, 88, 91, 96, 96, 97, 98, 105, 128, 129, 137, 142], "ζ = 1/4*": [42, 50, 50, 55, 56, 59, 62, 75, 81, 87, 88, 92, 92, 93, 96, 98, 100, 113, 116, 129, 132], "ζ = 1/3*": [40, 51, 54, 55, 56, 59, 60, 87, 87, 89, 89, 92, 93, 94, 95, 98, 101, 106, 107, 122, 123], "ζ = 1/2": [30, 38, 52, 53, 53, 61, 64, 74, 75, 77, 78, 81, 90, 95, 101, 103, 105, 107, 110, 143, 145]}, "(0, 0, ζ)": {"ζ = 0": [0, 0, 0, 33, 33, 50, 50, 51, 55, 55, 77, 94, 94, 107, 107, 109, 109, 115, 124, 163, 166], "ζ = 3/8*": [5, 5, 7, 33, 33, 50, 51, 51, 57, 57, 78, 94, 94, 106, 106, 109, 109, 115, 124, 163, 166], "ζ = 3/4*": [10, 10, 13, 32, 32, 47, 52, 52, 62, 62, 79, 92, 92, 106, 106, 110, 110, 115, 124, 163, 166], "ζ = 9/8*": [13, 13, 18, 30, 30, 45, 52, 52, 68, 68, 79, 90, 90, 105, 105, 110, 110, 115, 124, 163, 166], "ζ = 3/2": [14, 14, 20, 30, 30, 43, 53, 53, 71, 71, 80, 88, 88, 105, 105, 110, 110, 115, 125, 163, 166]}}, "density_of_states": {"bin_width_cm-1": 10, "percent_of_modes": [0, 0, 1, 5, 8, 18, 3, 8, 10, 19, 10, 4, 3, 4, 5, 1, 0]}, "mean_frequency_cm-1": 84, "mean_frequency_by_element_cm-1": {"Pb": 58, "Sb": 86, "Te": 89}, "debye_temperature_of_the_mean_frequency_K": 161, "widest_gap_cm-1": 0, "zero_point_energy_meV_per_atom": 15.6, "vibrational_free_energy_meV_per_atom": {"50 K": 14, "100 K": 5, "200 K": -29, "298 K": -75, "600 K": -260, "1000 K": -566}, "vibrational_entropy_J_per_K_mol_atoms": {"50 K": 10.4, "100 K": 23.8, "200 K": 39.9, "298 K": 49.6, "600 K": 66.9, "1000 K": 79.6}, "isochoric_heat_capacity_J_per_K_mol_atoms": {"50 K": 15.7, "100 K": 21.9, "200 K": 24.1, "298 K": 24.6, "600 K": 24.8, "1000 K": 24.9}, "isochoric_specific_heat_at_298_K_J_per_g_K": 0.179, "mean_on_site_force_constant_N_per_m": {"Pb": 47, "Sb": 64, "Te": 64}, "rms_displacement_along_one_axis_at_298_K_Å": {"Pb": 0.12, "Sb": 0.123, "Te": 0.105}, "rms_displacement_along_one_axis_at_0_K_Å": {"Pb": 0.04, "Sb": 0.045, "Te": 0.041}, "rms_displacement_by_axis_at_298_K_Å": {"Pb": {"c": 0.132, "perpendicular to c": 0.114}, "Sb": {"c": 0.134, "perpendicular to c": 0.116}, "Te": {"c": 0.112, "perpendicular to c": 0.101}}}, "structure": {"cell": {"a": 4.363, "c": 42.3}, "sites": [["Pb", "3a", 0, 0, 0], ["Sb", "6c", 0, 0, 0.4265], ["Te", "6c", 0, 0, 0.132], ["Te", "6c", 0, 0, 0.2862]], "relaxed_in": "r²SCAN+rVV10", "starting_structure": "a calculated one from the Materials Project"}, "ground_state": {"method": "r²SCAN+rVV10", "program": "dft", "energy_above_hull_meV_per_atom": 7, "magnetic_order": "none"}, "notes_on_the_results": {"notes": ["The optical frequencies at Γ are without the shift of the longitudinal modes, which takes none above the highest.", "The zone's boundary is listed only where a wave doubles the cell. The softest mode there has 40% of its kinetic energy on Te, 32% on Sb and 29% on Pb, and moves the atoms mostly perpendicular to c.", "The spectrum has no gap wider than 6 cm⁻¹.", "The displacements are rough, since they rest on long waves that slide layers, chains or molecules past one another."]}, "run_times": {"this_property": ["r²SCAN+rVV10 single point (7 atoms, 392 k-points): 22 s on 4 vCPUs (AMD EPYC).", "r²SCAN+rVV10 single point, 28 runs: from 19 s (7 atoms, 392 k-points) to 52 s (14 atoms, 196 k-points) on 16 vCPUs (AMD EPYC), summing to 17 min.", "r²SCAN DFPT permittivity and Born charges with their ground state (7 atoms, 196 k-points, 392-point k-mesh for the density and further k-points of its own for the field's response): 6.4 min on 4 vCPUs (Intel Xeon 6975P-C).", "phonopy, phonon spectrum and thermal properties from given force constants (7 atoms): 2 s on 4 vCPUs (Intel Xeon).", "phonopy, phonon density of states from given force constants (7 atoms): 1 s on 4 vCPUs (Intel Xeon).", "phonopy, phonon dispersion from given force constants (7 atoms): 1 s on 4 vCPUs (Intel Xeon).", "Together these used 5.0 vCPU-hours."]}}